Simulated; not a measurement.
{"formula": "AgSbTe2", "space_group": "P4/mmm", "property": "plasma frequency and Fermi velocity", "method": {"name": "r²SCAN+rVV10", "program": "The DFT code and BoltzTraP2 26.3.1", "known_error": "In our tests on 28 metals, its plasma frequencies missed the measured ones by 13% in the median and were mostly too high, most of all in the magnets Fe and FeSn, at 1.7 and 2.6 times the measured."}, "notes": ["BoltzTraP2 interpolated the bands from 2816 irreducible k-points. The sums over the Fermi surface are at 300 K, without spin–orbit coupling. The plasma frequency is Drude's, unscreened. All electrons are taken to have one mean free path λ, which isn't calculated. Correlations that make electrons heavier are left out."], "caution": "The crystal's structure or ground state is in some doubt; see the notes after the results.", "structure": {"cell": {"a": 4.294, "c": 6.012}, "sites": [["Ag", "1a", 0, 0, 0], ["Sb", "1d", 0.5, 0.5, 0.5], ["Te", "1b", 0, 0, 0.5], ["Te", "1c", 0.5, 0.5, 0]], "relaxed_in": "r²SCAN+rVV10", "starting_structure": "a calculated one from the Materials Project"}, "values": {"plasma_frequency_eV": 4.56, "rms_fermi_velocity_1e5_m_per_s": 7.72, "resistivity_times_mean_free_path_1e-16_ohm_m2": 19.6, "lowest_plasma_frequency_eV": 3.88, "highest_plasma_frequency_eV": 4.87, "resistivity_times_mean_free_path_along_best_axis_1e-16_ohm_m2": 17.6, "resistivity_times_mean_free_path_along_worst_axis_1e-16_ohm_m2": 25.4}, "ground_state": {"method": "r²SCAN+rVV10", "program": "dft", "energy_above_hull_meV_per_atom": 67, "magnetic_order": "none"}, "notes_on_the_results": {"notes": ["The plasma frequency is 4.87 eV in the ab plane and 3.88 along c, with a root mean square of 4.56.", "The resistivity times λ is 17.6 × 10⁻¹⁶ Ω m² in the ab plane and 25.4 along c, with a harmonic mean of 19.6.", "The remaining notes are on the crystal's structure and ground state.", "Another structure of this formula, one from the Materials Project in space group R-3m, lies 57 meV per atom below the crystal."]}, "run_times": {"this_property": ["r²SCAN+rVV10 single point with band energies, 6 runs (4 atoms, 392 k-points): from 9 s (bands at 180 k-points) to 15 s (bands at 320 k-points) on 4 vCPUs (AMD EPYC), summing to 71 s.", "r²SCAN+rVV10 single point with band energies, 4 runs (4 atoms, 392 k-points): from 4 s (bands at 432 k-points) to 13 s (bands at 1,408 k-points) on 16 vCPUs (AMD EPYC), summing to 38 s.", "BoltzTraP2, band interpolation and Boltzmann transport, 5 runs (4 atoms): from 8 s (4 bands, 75 irreducible k-points) to 56 s (4 bands, 2,816 irreducible k-points) on 4 vCPUs (Intel Xeon), summing to 1.7 min.", "Together these used 22 vCPU-minutes."]}}